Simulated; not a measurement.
{"formula": "Na2Pd(SeO3)2", "space_group": "C2/m", "property": "band gap", "method": {"name": "HSE06, without phonons or spin–orbit coupling, but for the values that name the coupling", "program": "dft", "known_error": "We have no test on such crystals, and in our tests on nine compounds of Pd, Pt or Ir without moments, none an oxide, fluoride or chloride, HSE06 missed the measured gap by 0.3 eV on average, either way."}, "notes": ["If this gap lies between the filled and the empty d levels of Pd, excitations within that shell can absorb light far below it.", "HSE06's band edges were sought on its k-mesh, at points where the ground state's bands lie at or near their edges, and where its own levels pointed to a narrower gap. So a place that symmetry doesn't fix is usually taken from those bands, and is only rough.", "Coordinates of k are in the reciprocal axes of the conventional cell."], "values": {"band_gap_eV": 3.48, "gap_type": "direct", "valence_top_at": "near k = (0.01, 0.43, 0.5)", "conduction_bottom_at": "near k = (0.01, 0.43, 0.5)", "least_direct_gap_eV": 3.48, "band_gap_with_spin_orbit_eV": 3.46}, "structure": {"cell": {"a": 11.26, "b": 5.368, "c": 6.732, "beta": 121.18}, "sites": [["Na", "4i", 0.3539, 0, 0.214], ["Pd", "2a", 0, 0, 0], ["Se", "4i", 0.3003, 0, 0.7011], ["O", "4i", 0.41, 0, 0.6076], ["O", "8j", 0.1539, 0.2544, 0.1049]], "relaxed_in": "r²SCAN", "starting_structure": "a calculated one from the Alexandria database"}, "ground_state": {"method": "r²SCAN", "program": "dft", "energy_above_hull_meV_per_atom": 4, "band_gap_eV": 1.94, "magnetic_order": "none"}, "notes_on_the_results": {"notes": ["The valence bands are as high at the zone-boundary point k = (0, 0, 0.5), to within 0.01 eV.", "The gap with spin–orbit coupling is HSE06's, less the 0.02 eV that the coupling takes from the gap in r²SCAN on this structure."]}, "run_times": {"this_property": ["HSE06 single point with band energies (11 atoms, 60 k-points, bands at 7 k-points): 25 s on 16 vCPUs (Intel Xeon).", "r²SCAN+SOC single point with band energies (11 atoms, 60 k-points, with a search for the band edges over many further k-points): 10 s on 16 vCPUs (AMD EPYC).", "Together these used 9.3 vCPU-minutes.", "Of these, the runs added for a study of the band edges with spin–orbit coupling (methods run: r²SCAN+SOC) used 2.7 vCPU-minutes.", "A calculation may also rest on runs that weren't added for it."]}}